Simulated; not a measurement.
{"formula": "SrPdAgSb2", "space_group": "I-4m2", "property": "Mössbauer parameters", "of": {"nucleus": "121Sb"}, "method": {"name": "r²SCAN+rVV10", "program": "dft", "known_error": "In our tests its isomer shifts missed 16 measured ones by 0.5 mm/s on average, and its quadrupole couplings missed 83 measured ones of various elements, three of them Sb's, by 10% in the median."}, "notes": ["The parameters are for atoms at rest. Velocities are for the γ ray of 37.13 keV. The coupling is eQVzz, for the ground level's tabulated quadrupole moment Q of −543 mb (Stone, IAEA, INDC(NDS)-0833, 2021).", "The isomer shift is against InSb, from the density at the nucleus by a straight line that is fitted to the measured shifts of 16 sites. In our tests that line put InSb itself at +0.47 mm/s, and not at zero. How well it ranks similar crystals hasn't been tested.", "Spin–orbit coupling is left out, which can move the gradients at and beside Sb. In our tests it moved some heavy elements' by next to nothing, and Bi's in Bi₂Se₃ by over half."], "structure": {"cell": {"a": 4.609, "c": 11.522}, "sites": [["Sr", "2a", 0, 0, 0], ["Pd", "2c", 0, 0.5, 0.25], ["Ag", "2d", 0, 0.5, 0.75], ["Sb", "4e", 0, 0, 0.3768]], "relaxed_in": "r²SCAN+rVV10", "starting_structure": "a calculated one from the Alexandria database"}, "values": {"sites": {"Sb": {"isomer_shift_mm_per_s": 0.7, "quadrupole_coupling_mm_per_s": -9.89, "Vzz_1e21_V_per_m2": 22.6, "asymmetry": 0.03, "Vzz_axis": "along c (towards a neighbouring Sb)"}}}, "ground_state": {"method": "r²SCAN+rVV10", "program": "dft", "energy_above_hull_meV_per_atom": 68, "magnetic_order": "none"}, "notes_on_the_results": {"notes": ["By Löwdin's projections, Sb's valence shell holds 1.57 s and 3.67 p electrons, of which the p orbital along the axis of Vzz holds 1.02 electrons, and the two across it 1.33 each on average. These counts move charge from anions to cations, so they compare only between sites with like neighbours, and to about 0.03 electron. In our tests such counts followed large changes of a gradient, but not always those of about 10%. In a few test crystals an s electron was worth about −19 mm/s of shift, and a p electron +1."]}, "run_times": {"this_property": ["r²SCAN+rVV10 single point with electric field gradients (5 atoms, 3,888 k-points): 21 s on 16 vCPUs (Intel Xeon).", "r²SCAN+rVV10 single point with electric field gradients (5 atoms, 1,600 k-points): 33 s on 4 vCPUs (Intel Xeon).", "r²SCAN+rVV10 single point (5 atoms, 864 k-points): 41 s on 4 vCPUs (Intel Xeon).", "Together these used 11 vCPU-minutes."]}}